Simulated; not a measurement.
{"formula": "La8CoRh2Pd", "space_group": "P2/m", "property": "magnetic ground state among collinear orders", "method": {"name": "r²SCAN", "program": "dft", "known_error": "On metals of V to Ni other than oxides and halides in our tests, it told rightly whether a magnet has a net moment or is an antiferromagnet in 82 of 96, made strong magnets' net moments 14% too large on average, and gave moments to 13 of 22 that have no magnetic order. Its competing phases and elements may have used any of our builds. Put on one zero, their energies agreed within 0.13 meV per atom in nine of ten, but about one magnetic run in fifty ended in another state."}, "notes": ["r²SCAN puts the magnetic metals Cr, Fe and Co too low in energy beside many of their compounds, so one that has been made can seem unstable, most of all where that element is among its competing phases."], "values": {"magnetic_order": "none", "kind_of_order_is_decided_in_this_method": true, "net_moment_μB_per_formula_unit": 0.0}, "structure": {"cell": {"a": 6.532, "b": 8.584, "c": 6.878, "beta": 91.73}, "sites": [["La", "2m", 0.3579, 0, 0.7335], ["La", "2n", 0.376, 0.5, 0.7316], ["La", "4o", 0.1262, 0.2313, 0.2369], ["Co", "1a", 0, 0, 0], ["Rh", "2l", 0.5, 0.2505, 0.5], ["Pd", "1b", 0, 0.5, 0]], "relaxed_in": "r²SCAN", "starting_structure": "a calculated one from the Alexandria database"}, "ground_state": {"method": "r²SCAN", "program": "dft", "energy_above_hull_meV_per_atom": 71}, "notes_on_the_results": {"notes": ["No lower state came from starting with parallel or opposed spins."]}}